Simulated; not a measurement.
{"formula": "C6H18Cl3InO3S3", "space_group": "P-1", "property": "orbital make-up of the electronic states", "method": {"name": "r²SCAN+rVV10, with Löwdin's projections of the states", "program": "our DFT code", "known_error": "In our tests on 61 crystals, our DFT code and VASP agreed within 0.05 eV on a centre and 1 point on a share nine times in ten, but another choice of orbitals often changes a share by 10 to 60% of itself, and typically moves a centre by 0.1 eV, or by 0.3 for an early metal's d and 0.7 for a metal's p."}, "notes": ["Our DFT code projects the states on free atoms' orbitals, made orthogonal by Löwdin's method, and our own script averages over energy, so counts and shares are approximate.", "A shell's centre is the mean energy of the middle 80% of its filled states, over all its element's atoms, and its marks are the means around their 10% and 90% points. Its count includes its share of the bonds, so a formally empty shell has one too.", "What a shell has below the lowest energy that is counted, as in the 2s bands of N, O and F, is left out, so its count can be short.", "Energies are from the valence-band top, and states are counted down to −12 eV, or −17 for In 5s. A shell may have gaps between its marks, so its centre is a mean and needn't be a level. Weight in a distant band can pull a mark far out, and the centre too.", "The shares of the highest filled and the lowest empty state are means over any states that are degenerate with them. Those within 0.3 eV can differ, since a flatter band nearby can outweigh that state.", "The rest of the states lies in shells that aren't named, such as most elements' outer s, or in no orbital, as between the atoms.", "These states are calculated without spin–orbit coupling, which would split In 5p.", "The remaining notes are on the crystal's structure and ground state.", "In a crystal of molecules, the gap in r²SCAN+rVV10 was typically 35 to 45% narrower than by G₀W₀ in our tests."], "caution": "The crystal's structure or ground state is in some doubt; see the notes after the results.", "structure": {"cell": {"a": 7.815, "b": 8.707, "c": 13.185, "alpha": 76.68, "beta": 77.05, "gamma": 63.98}, "sites": [["In", "2i", 0.2397, 0.2233, 0.2531], ["H", "2i", 0.0658, 0.1713, 0.8396], ["H", "2i", 0.0991, 0.2304, 0.9542], ["H", "2i", 0.1039, 0.2463, 0.6427], ["H", "2i", 0.1491, 0.3551, 0.5142], ["H", "2i", 0.1564, 0.8648, 0.903], ["H", "2i", 0.2102, 0.2888, 0.8276], ["H", "2i", 0.1795, 0.8909, 0.0308], ["H", "2i", 0.2005, 0.901, 0.6725], ["H", "2i", 0.2809, 0.7845, 0.565], ["H", "2i", 0.2591, 0.6105, 0.4498], ["H", "2i", 0.3459, 0.1834, 0.5765], ["H", "2i", 0.3386, 0.7614, 0.3585], ["H", "2i", 0.367, 0.7231, 0.9644], ["H", "2i", 0.3622, 0.4999, 0.7903], ["H", "2i", 0.4264, 0.8794, 0.5928], ["H", "2i", 0.4782, 0.7145, 0.1566], ["H", "2i", 0.4917, 0.4578, 0.6075], ["H", "2i", 0.4979, 0.5303, 0.1096], ["C", "2i", 0.1645, 0.1909, 0.877], ["C", "2i", 0.1951, 0.2324, 0.5666], ["C", "2i", 0.2546, 0.8532, 0.9543], ["C", "2i", 0.2817, 0.8916, 0.5936], ["C", "2i", 0.3599, 0.6261, 0.3802], ["C", "2i", 0.5029, 0.5784, 0.1775], ["O", "2i", 0.302, 0.0595, 0.4058], ["O", "2i", 0.3622, 0.3701, 0.3091], ["O", "2i", 0.4546, 0.9498, 0.7825], ["S", "2i", 0.1606, 0.0831, 0.5093], ["S", "2i", 0.3074, 0.5646, 0.2742], ["S", "2i", 0.3728, -0.0061, 0.8948], ["Cl", "2i", 0.082, 0.5867, 0.6658], ["Cl", "2i", 0.1414, 1.0163, 0.2046], ["Cl", "2i", 0.2362, 0.4012, 0.0782]], "relaxed_in": "r²SCAN+rVV10", "starting_structure": "a measured one from the Crystallography Open Database"}, "values": {"filled_shells": {"In 5s": {"electrons_per_atom": 0.7, "centre_eV": -6.31, "lower_mark_eV": -13.8, "upper_mark_eV": -3.0}, "In 5p": {"electrons_per_atom": 0.8, "centre_eV": -3.45, "lower_mark_eV": -6.8, "upper_mark_eV": -1.4}, "H 1s": {"electrons_per_atom": 0.6, "centre_eV": -4.93, "lower_mark_eV": -8.3, "upper_mark_eV": -3.2}, "C 2p": {"electrons_per_atom": 3.4, "centre_eV": -4.81, "lower_mark_eV": -6.7, "upper_mark_eV": -2.6}, "O 2p": {"electrons_per_atom": 4.8, "centre_eV": -3.01, "lower_mark_eV": -6.6, "upper_mark_eV": -0.4}, "S 3p": {"electrons_per_atom": 2.7, "centre_eV": -4.27, "lower_mark_eV": -6.3, "upper_mark_eV": -0.4}, "Cl 3p": {"electrons_per_atom": 5.6, "centre_eV": -1.15, "lower_mark_eV": -2.8, "upper_mark_eV": -0.6}}, "shares_within_0.3_eV_of_the_valence_band_top_percent": {"O 2p": 39, "S 3p": 25, "Cl 3p": 13, "C 2p": 9, "H 1s": 4, "the rest": 10}, "shares_within_0.3_eV_of_the_conduction_band_bottom_percent": {"In 5s": 37, "S 3p": 16, "Cl 3p": 14, "O 2p": 7, "H 1s": 5, "C 2p": 2, "the rest": 19}, "shares_of_the_highest_filled_state_percent": {"O 2p": 42, "S 3p": 27, "C 2p": 10, "Cl 3p": 9, "H 1s": 3, "the rest": 10}, "shares_of_the_lowest_empty_state_percent": {"In 5s": 34, "S 3p": 18, "Cl 3p": 13, "O 2p": 7, "H 1s": 7, "C 2p": 1, "the rest": 20}}, "ground_state": {"method": "r²SCAN+rVV10", "program": "our DFT code", "energy_above_hull_meV_per_atom": 110, "magnetic_order": "none"}, "notes_on_the_results": {"notes": ["The remaining notes are on the crystal's structure and ground state.", "The crystal's relaxation moved far from the starting structure."]}, "run_times": {"this_property": ["Our DFT code, r²SCAN+rVV10 single point with density of states (68 atoms, 48 k-points, 280-point k-mesh for the density of states): 4.2 min on 16 vCPUs (Intel Xeon)."]}}